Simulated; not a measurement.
{"formula": "CaAl4O7", "space_group": "C2/c", "property": "point defect", "of": {"defect": "N on O's site", "site": ["O", "8f", 0.1929, 0.4436, 0.0808]}, "method": {"name": "r²SCAN supercell at one k-point, searched from several starting structures in PBEsol, relaxed in VASP, given its energies by single points in our DFT code, corrected for its size, and set against HSE06's band edges", "program": "VASP 6.6.1 for the supercells' structures, with our DFT code for their energies, our DFT code for the band edges and the permittivity, our DFT code for the search for higher spins, and pydefect 0.10.1 for the correction", "known_error": "Twenty-four acceptors' levels were 0.26 eV from measured ones on average, and mostly too deep; formation energies were 0.5 eV off for Schottky and Frenkel pairs, nearly all in halides, and a like calculation of neutral oxygen vacancies was 0.8 eV off. All those tests but the oxygen vacancies' had VASP's energies for the supercells, and not our DFT code's. For those energies the cells weren't relaxed again in our DFT code, which would usually change the energies only slightly. A capture's relaxation and emission peak are more sensitive to that."}, "notes": ["The remaining notes are on the crystal's structure and ground state.", "The gap in r²SCAN is typically 20 to 30% too narrow, by our tests."], "caution": "Some of these results are doubtful; see the notes after them.", "values": {"host_band_gap_eV": 5.83, "stable_charges": null, "transition_levels": [{"charges": "+2/+1", "above_valence_band_eV": null, "below_conduction_band_eV": null}, {"charges": "+1/0", "above_valence_band_eV": null, "below_conduction_band_eV": null}, {"charges": "0/-1", "above_valence_band_eV": 2.36, "below_conduction_band_eV": 3.46}], "formation_energy_with_fermi_level_at_valence_band_top_eV": {"+3": null, "+2": null, "+1": null, "0": 2.41, "-1": 4.77}, "formation_energy_with_fermi_level_in_mid_gap_eV": 1.86, "growth_for_these_energies": {"favours_the_defect": "most", "chemical_potentials_from_elements_at_0_K_eV": {"N": -1.03, "O": -4.03}, "in_equilibrium_with": ["N₂ gas at 1000 K and 1 bar", "solid CaAl₂O₄ from the Materials Project", "solid AlN from the Materials Project"]}, "unpaired_electrons": {"+2": null, "+1": 0, "0": 1, "-1": 0}, "capture_of_a_carrier": {"charge_before": 0, "captures": "electron", "zero_phonon_line_eV": 3.46, "relaxation_energy_eV": 1.58, "mean_phonon_energy_meV": 72, "huang_rhys_factor": 22.1, "classical_barrier_to_nonradiative_capture_eV": 0.56, "emission_peak_if_radiative_eV": 1.88, "emission_width_at_300_K_eV": 0.84}}, "structure": {"cell": {"a": 12.855, "b": 8.876, "c": 5.449, "beta": 106.51}, "sites": [["Ca", "4e", 0, 0.1937, 0.25], ["Al", "8f", 0.1204, 0.4405, 0.7442], ["Al", "8f", 0.1632, 0.0861, 0.8038], ["O", "4e", 0, 0.4681, 0.25], ["O", "8f", 0.1152, 0.0532, 0.0689], ["O", "8f", 0.1185, 0.2549, 0.6489], ["O", "8f", 0.1929, 0.4436, 0.0808]], "relaxed_in": "r²SCAN", "starting_structure": "a measured one from the Crystallography Open Database"}, "ground_state": {"method": "r²SCAN", "program": "our DFT code", "energy_above_hull_meV_per_atom": 3, "magnetic_order": "none"}, "notes_on_the_results": {"notes": ["Charges from +3 to −1 were calculated, in a supercell of 96 atoms whose images lie 10.4 Å apart. There, at one mean-value k-point, away from Γ, VASP relaxed 16 defect structures with PBEsol, and then, with r²SCAN, the best at each charge that the defect held. A relaxation stops, often at its first step in the second functional, once it is predicted to gain under 4 meV more in the first or 8 meV in the second, and that gain is counted. One that runs out of steps may have up to 50 meV left. The size correction (after Kumagai and Oba) uses a static permittivity of 6.2 to 13.5 by axis. Of three sites it is on the one that is lowest at a charge of −1, by 0.17 and 0.93 eV in PBEsol. Its other charges were started only there, and on another site its levels may differ. Of the four sites that O has, only three were calculated.", "Aligned by the mean electrostatic potential, HSE06's valence-band top lies 0.83 eV below r²SCAN's, and its conduction-band bottom 0.22 eV above r²SCAN's, whose gap is 4.78 eV with the supercell's settings. Unless it is said below, a deep level stays put while those edges move, so its depth changes by that edge's shift.", "The formation energies and levels are from single points in our DFT code with r²SCAN, at the same k-point, on the structures that VASP relaxed: the perfect cell's and the defect's at charges of +3, +2, +1, 0 and −1. The elements' energies are our DFT code's too, as the chemical potentials are. The structures, the spins, the orbitals that decide which states count and the relaxation that follows a capture are VASP's. So are r²SCAN's own gap and band edges above.", "At a charge of −1, it has 3 Al at 1.79 Å, where O had 3 Al at 1.80 Å, and lies 0.3 Å off the site. At a charge of 0, with one unpaired electron and 80% of the atoms' spin on one N, it has 3 Al at 1.86 to 1.89 Å, where O had 3 Al at 1.80 Å. At a charge of +2, with one unpaired electron and 72% of the atoms' spin on one N, it has 1 O at 1.42 Å and 1 Al at 1.95 Å, where O had 3 Al at 1.80 Å (of which 2 Al are now 2.07 to 2.41 Å away), and lies 0.3 Å off the site, and one O atom has moved 1.2 Å towards the defect's site.", "These energies put the crystal 3 meV per atom above its competing phases of other formulas, which is within the functional's error, so it is taken as level with them, which narrows the chemical potentials' range or fixes them.", "Where a closed shell's last filled and first empty orbitals lay close in energy and were at least partly localised, our DFT code relaxed it in r²SCAN both without spin and as a triplet. For the charge of +3, where they lay 0.08 eV apart, the triplet was then relaxed in VASP too, and there it lies 0.24 eV lower than the closed shell, and so takes its place. No state with opposed spins and no net moment was sought.", "At a charge of 0 the defect can capture an electron from the conduction-band bottom, which frees 3.46 eV. The atoms then move, by 4.3 amu^½ Å in mass-weighted distance, and give 1.58 eV to phonons, so the emission peaks at 1.88 eV. Of that relaxation, 0.51 eV is the correction for the cell's size, mostly for the ions' polarisation beyond it. The motion and its forces are only those within the cell. By the forces that set off that motion, the phonons' mean energy is 72 meV, and so the Huang–Rhys factor is 22. That makes the band 0.79 eV wide at half its height in the cold, and 0.84 eV at 300 K. The two states' parabolas cross 0.56 eV up, which is the classical barrier to capture without light. Any error in HSE06's gap passes into these energies. Stiff modes rule the phonons' mean energy, so the Huang–Rhys factor is a lower bound. In our tests in GaN, this method's emission peaks were 0.15 to 0.9 eV too low.", "The closed shell at a charge of +1 came out unstable beside a stable open one, from whose structure it wasn't started. So a lower form or spin of it may have been missed, and its energy and levels aren't settled.", "These numbers aren't settled, and are only for information. With the Fermi level at the valence-band top, the formation energy came out at 1.78 eV at a charge of +1.", "N₂ and O₂ are taken as no richer than at 1000 K and 1 bar, and all else is at 0 K. With the Fermi level less than 1.05 eV below the conduction-band bottom its energy is below zero, so it would form until it had pushed the Fermi level back.", "The size correction reaches 1.9 eV, so the energy at a charge of +3 is less sure. Its structure at a charge of +1 isn't described here, and may differ by bonds that are broken or made. Only the nearest neighbours are listed, so longer bonds may be left out. HSE06 often makes so wide a gap too narrow, by a few tenths of an eV or, in the widest, by over 2 eV, so levels may lie further from one edge or both than is given, and one just inside the true gap may be missed. The edges' error also passes into the formation energies of charged states, and of those with a shallow or localised carrier.", "With two or more holes, this defect may have a lower structure than the search found, since the atoms around it can then bond or move in more ways than were tried. So the values that this is likeliest to change aren't given, and the others are for the structures that were found."]}, "run_times": {"this_property": ["Our DFT code, r²SCAN single point, 7 runs: from 13 s (24 atoms, 36 k-points) to 88 s (96 atoms, 1 k-point, spin-polarised, charged cell) on 4 vCPUs, summing to 4.4 min.", "Our DFT code, HSE06 single point (24 atoms, 30 k-points): 58 s on 16 vCPUs (AMD EPYC).", "Our DFT code, r²SCAN single point with band energies (24 atoms, 60 k-points, bands at 4 k-points): 16 s on 4 vCPUs (AMD EPYC).", "Our DFT code, r²SCAN DFPT Γ-point phonons, permittivity and Born charges with their ground state (24 atoms, 36 k-points, further k-points of its own for the field's response): 36 s on 16 vCPUs (AMD EPYC).", "pydefect, finite-size charge corrections, 21 runs: 2 to 4 s each on 4 vCPUs, summing to 55 s.", "Our DFT code, r²SCAN relaxation of a supercell's atoms, to compare its spins, 2 runs (96 atoms, 1 k-point): 2.5 min (3 steps) and 12 min (spin-polarised, 12 steps) on 4 vCPUs (Intel Xeon).", "Its runs, timed or not, include those on the perfect crystal, and any on an element, but not those behind its hull of competing phases."]}}